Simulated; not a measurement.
{"formula": "Zr3Co8Au", "space_group": "P3m1", "property": "Bader charges", "method": {"name": "r²SCAN, with Bader's analysis of the density", "program": "our DFT code", "known_error": "In our tests on over 100 crystals, our DFT code's and VASP's mean charges of an element differed by 0.01 e in the median, and by about 0.3 e at most, in perchlorates, where our DFT code's match a calculation with all the electrons."}, "notes": ["Sites are numbered by element in the order of the structure's list, and are given only where an element's atoms differ by 0.05 e or more.", "A Bader charge is not an oxidation state: in a salt it's usually smaller, and in an alloy it also counts how the atoms share the space.", "Our own script averages the atoms' charges, and gives any maximum of the density on a bond between two like atoms of a non-metal or metalloid to those atoms.", "Electrons between the atoms, as in an electride, count as an atom's unless the density has a maximum there.", "The values leave out spin–orbit coupling.", "The remaining notes are on the crystal's structure and ground state.", "r²SCAN puts the magnetic metals Cr, Fe and Co too low in energy beside many of their compounds, so one that has been made can seem unstable, most of all where that element is among its competing phases.", "r²SCAN can give a metal moments that are too large, or that the real one lacks, and can choose the wrong order."], "caution": "The crystal's structure or ground state is in some doubt; see the notes after the results.", "values": {"mean_charges_e": {"Zr": 1.51, "Co": -0.45, "Au": -0.93}, "charges_of_unlike_sites_e": {"Zr1": 1.61, "Zr2": 1.44, "Zr3": 1.48, "Co1": -0.59, "Co2": -0.23, "Co3": -0.52, "Co4": -0.41}, "mean_basin_volumes_Å3": {"Zr": 13.3, "Co": 13.1, "Au": 19.8}}, "structure": {"cell": {"a": 4.862, "c": 8.037}, "sites": [["Zr", "1a", 0, 0, 0], ["Zr", "1a", 0, 0, 0.3851], ["Zr", "1b", "1/3", "2/3", 0.535], ["Co", "1c", "2/3", "1/3", 0.4478], ["Co", "1c", "2/3", "1/3", 0.9555], ["Co", "3d", 0.4979, 0.5021, 0.2018], ["Co", "3d", 0.8303, 0.1697, 0.6991], ["Au", "1b", "1/3", "2/3", 0.8949]], "relaxed_in": "r²SCAN", "starting_structure": "a calculated one from the Alexandria database"}, "ground_state": {"method": "r²SCAN", "program": "our DFT code", "energy_above_hull_meV_per_atom": 52, "magnetic_order": "ferromagnetic", "kind_of_order_is_decided_in_this_method": false}, "notes_on_the_results": {"notes": ["The remaining notes are on the crystal's structure and ground state.", "The magnetic order is undecided, since the lowest states are too close to rank with confidence."]}, "run_times": {"this_property": ["Our DFT code, r²SCAN single point with Bader charges (12 atoms, 600 k-points, spin-polarised): 1.7 min on 16 vCPUs (AMD EPYC)."]}}